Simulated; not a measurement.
{"formula": "MgGeO3", "space_group": "Pbca", "property": "point defect", "of": {"defect": "Ho on Mg's site", "site": ["Mg", "8c", 0.1583, 0.1222, 0.5115]}, "method": {"name": "r²SCAN supercell at one k-point, searched from several starting structures in PBEsol, corrected for its size, and set against HSE06's band edges, with the 4f electrons of Ho held in the core, as many as Ho³⁺ has", "program": "VASP 6.6.1, with our DFT code for the band edges and the permittivity, and pydefect 0.10.1 for the correction", "known_error": "This sort of defect wasn't checked systematically, but donors' levels deeper than 0.1 eV were 0.4 eV from measured ones on average, and anion vacancies' 0.6 eV; any level at which the 4f shell of Ho gains or loses an electron is missing, and so is any charge that needs one; formation energies were 0.5 eV off for Schottky and Frenkel pairs, nearly all in halides, and a like calculation of neutral oxygen vacancies was 0.8 eV off."}, "notes": ["Charges from +1 to −1 were calculated, in a supercell of 160 atoms whose images lie 10.4 Å apart. There, at one mean-value k-point, away from Γ, VASP relaxed twelve defect structures with PBEsol, and then, with r²SCAN, the best at each charge that the defect held. A relaxation stops, often at its first step in the second functional, once it is predicted to gain under 4 meV more in the first or 8 meV in the second, and that gain is counted. One that runs out of steps may have up to 50 meV left. The size correction (after Kumagai and Oba) uses a static permittivity of 7.6 to 8.0 by axis. Of two sites it is on the one that is lowest at a charge of +1, by 0.13 eV in PBEsol. Its other charges were started only there, and on another site its levels may differ.", "The remaining notes are on the crystal's structure and ground state.", "A real form can lie above another if it is made at high pressure or temperature. DFT can also misrank two forms, as r²SCAN puts rutile above anatase, and hcp Co above bcc.", "The gap in r²SCAN is typically 20 to 30% too narrow, by our tests."], "caution": "Some of these results are doubtful; see the notes after them.", "structure": {"cell": {"a": 5.344, "b": 18.852, "c": 8.947}, "sites": [["Mg", "8c", 0.1506, 0.1233, 0.1569], ["Mg", "8c", 0.1583, 0.1222, 0.5115], ["Ge", "8c", 0.0406, 0.7293, 0.6547], ["Ge", "8c", 0.1939, 0.0278, 0.8398], ["O", "8c", 0.0195, 0.6791, 0.1596], ["O", "8c", 0.0335, 0.6871, 0.4853], ["O", "8c", 0.1283, 0.5557, 0.678], ["O", "8c", 0.1616, 0.1931, 0.7085], ["O", "8c", 0.1696, 0.5696, 0.988], ["O", "8c", 0.184, 0.5647, 0.3379]], "relaxed_in": "r²SCAN", "starting_structure": "a calculated one from the Materials Project"}, "values": {"host_band_gap_eV": 4.99, "stable_charges": null, "transition_levels": [{"charges": "+1/0", "above_valence_band_eV": null, "below_conduction_band_eV": null}, {"charges": "0/-1", "above_valence_band_eV": null, "below_conduction_band_eV": null}], "formation_energy_with_fermi_level_at_valence_band_top_eV": {"+1": -2.33, "0": null, "-1": 6.55}, "formation_energy_with_fermi_level_in_mid_gap_eV": 0.17, "growth_for_these_energies": {"favours_the_defect": "most", "chemical_potentials_from_elements_at_0_K_eV": {"Ho": -6.3, "Mg": -3.51}, "in_equilibrium_with": ["elemental Ge", "solid Mg₂GeO₄ from the Materials Project", "solid Ho₂Ge₂O₇ from the Materials Project"]}, "unpaired_electrons_outside_4f_shells": {"+1": 0, "0": 1, "-1": 0}}, "ground_state": {"method": "r²SCAN", "program": "our DFT code", "energy_above_hull_meV_per_atom": 6, "magnetic_order": "none"}, "notes_on_the_results": {"notes": ["Aligned by the mean electrostatic potential, HSE06's valence-band top lies 0.84 eV below r²SCAN's, and its conduction-band bottom 0.31 eV above r²SCAN's, whose gap is 3.84 eV with the supercell's settings. Unless it is said below, a deep level stays put while those edges move, so its depth changes by that edge's shift.", "At a charge of +1, it has 6 O at 2.17 to 2.28 Å, where Mg had 6 O at 2.01 to 2.26 Å. At a charge of −1, it has 6 O at 2.15 to 2.40 Å, where Mg had 6 O at 2.01 to 2.26 Å, and lies 0.4 Å off the site, and one O atom has moved 1.4 Å towards the defect's site. At a charge of 0 the defect has the localised electron. 35% of its orbital is on one Ge, with 48% in all on four O nearby. The Ge's 4 bonds to O, of 1.73 to 1.81 Å, lengthen by between 0.06 and 0.23 Å. The Ge moves 0.19 Å relative to those neighbours.", "The following capture's numbers are only for information, and aren't settled, since the energy of one of its two charges isn't. At a charge of 0 the defect can capture a hole from the valence-band top, which frees 4.44 eV. The atoms then move, by 3.6 amu^½ Å in mass-weighted distance, and give 1.86 eV to phonons, so the emission peaks at 2.58 eV. Of that relaxation, 0.21 eV is the correction for the cell's size, mostly for the ions' polarisation beyond it. The motion and its forces are only those within the cell. By the forces that set off that motion, the phonons' mean energy is 64 meV, and so the Huang–Rhys factor is 29. That makes the band 0.81 eV wide at half its height in the cold, and 0.89 eV at 300 K. The two states' parabolas cross 0.89 eV up, which is the classical barrier to capture without light. Any error in HSE06's gap passes into these energies.", "The 4f electrons of Ho are held in the core, so any band edge, level or trapping that they would bring is left out. At a charge of −1 the extra electrons spread widely from each of the search's usual starting structures that settled in PBEsol, whose conduction band lies too low. So four distorted starting structures were relaxed again at a k-point where that band lies 0.54 eV higher. The lowest structure that kept those electrons localised was relaxed in r²SCAN at the usual k-point, and kept them there too.", "At a charge of 0 the electron is loosely trapped. In our tests such ones came out up to 1.1 eV deeper than in HSE06, so that charge's energy and levels aren't settled.", "These numbers aren't settled, and are only for information. The charges that came out stable are +1, 0 and −1. With the Fermi level at the valence-band top, the formation energy came out at 2.11 eV at a charge of 0. A localised carrier's energy is from an orbital of the distorted cell without it, and moves with its band edge from r²SCAN to HSE06. Counted from the valence-band top, the runs put the level (+1/0) at 4.44 eV and the level (0/−1) at 4.44 eV.", "O₂ is taken as no richer than at 1000 K and 1 bar, and all else is at 0 K. With the Fermi level less than 2.33 eV above the valence-band top its energy is below zero, so it would form until it had pushed the Fermi level back.", "Only the nearest neighbours are listed, so longer bonds may be left out. HSE06 often makes so wide a gap too narrow, by a few tenths of an eV or, in the widest, by over 2 eV, so levels may lie further from one edge or both than is given, and one just inside the true gap may be missed. The edges' error also passes into the formation energies of charged states, and of those with a shallow or localised carrier.", "The remaining notes are on the crystal's structure and ground state.", "The crystal lies 6 meV per atom above another structure of this formula, a measured one (COD 9000963) in space group C2/c."]}, "run_times": {"this_property": ["Our DFT code, r²SCAN single point (80 atoms, 12 k-points): 13 s on 16 vCPUs (AMD EPYC).", "Our DFT code, HSE06 single point (80 atoms, 8 k-points): 3.9 min on 32 vCPUs (AMD EPYC).", "Our DFT code, r²SCAN single point with band energies (80 atoms, 24 k-points, bands at 4 k-points): 32 s on 16 vCPUs (AMD EPYC).", "Our DFT code, r²SCAN DFPT Γ-point phonons, permittivity and Born charges with their ground state (80 atoms, 12 k-points, further k-points of its own for the field's response): 18 min on 16 vCPUs (Intel Xeon).", "pydefect, finite-size charge corrections, 20 runs: 2 to 6 s each on 4 vCPUs, summing to 55 s.", "Its runs, timed or not, include those on the perfect crystal, and any on an element, but not those behind its hull of competing phases."]}}